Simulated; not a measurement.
{"formula": "In3GaTe4", "space_group": "I-42m", "property": "phonon spectrum", "method": {"name": "harmonic phonons by finite displacements in r²SCAN+rVV10", "program": "Our DFT code for the forces and phonopy 4.13 for the interpolation, with our own scripts for the force constants and sums", "known_error": "In our tests of r²SCAN, 11 of 136 crystals with a measured structure had an imaginary mode, and in 7 crystals whose lowest mode was at 20i to 73i cm⁻¹, VASP's lay within 9 cm⁻¹ of it."}, "notes": ["The force constants are from frozen waves at 4 distinct wavevectors, on a superlattice that is at least 13 Å across.", "The electrons are smeared by 0.15 eV, which weakens any anomaly that comes from the Fermi surface.", "The zone's boundary is listed only where a wave doubles the cell.", "In a metal an imaginary mode can depend on the functional: in our test on a compound without moments, one of about 70i cm⁻¹ in r²SCAN was a real 75 in PBEsol.", "The k-points can move a metal's low modes far: in our tests a denser mesh raised one by half in one metal, and made a large imaginary one real in another.", "The dispersion's lines are in the reciprocal axes of the conventional cell, and run from Γ up to the wave that doubles the primitive cell. A point with * is interpolated, which is least sure for the lowest branches, and can make a real mode imaginary.", "A negative frequency is an imaginary one.", "Wavevectors q are in the reciprocal axes of the conventional cell. After ≡ comes the shortest equivalent one.", "The values leave out spin–orbit coupling."], "caution": "Some of these results are doubtful; see the notes after them.", "structure": {"cell": {"a": 8.437, "c": 6.965}, "sites": [["In", "2a", 0, 0, 0], ["In", "4c", 0, 0.5, 0], ["Ga", "2b", 0, 0, 0.5], ["Te", "8i", 0.1767, 0.1767, 0.2673]], "relaxed_in": "r²SCAN+rVV10", "starting_structure": "a calculated one from the Materials Project"}, "values": {"has_imaginary_modes": true, "most_imaginary_frequency_cm-1": -39, "most_imaginary_at": "Γ", "highest_frequency_cm-1": 208, "optical_frequencies_at_gamma_cm-1": [-39, -29, 17, 17, 41, 41, 54, 54, 77, 78, 78, 80, 97, 111, 132, 146, 146, 159, 185, 185, 208], "frequencies_at_zone_boundary_cm-1": {"q = (1/2, 1/2, 0)": [-25, 16, 23, 24, 29, 37, 47, 48, 55, 61, 64, 68, 68, 80, 90, 97, 110, 132, 146, 149, 161, 185, 196, 208], "q = (0, 0, 1) ≡ (1, 0, 0)": [-24, -11, -11, 37, 37, 50, 56, 56, 58, 58, 59, 64, 77, 77, 79, 99, 116, 132, 146, 146, 162, 195, 195, 206], "q = (1/2, 0, 1/2)": [21, 25, 30, 30, 41, 45, 49, 53, 53, 56, 65, 66, 70, 71, 79, 80, 121, 128, 147, 149, 180, 189, 191, 199]}, "dispersion_cm-1": {"(ζ, 0, 0)": {"ζ = 0": [-39, -29, 0, 0, 0, 17, 17, 41, 41, 54, 54, 77, 78, 78, 80, 97, 111, 132, 146, 146, 159, 185, 185, 208], "ζ = 1/4*": [-30, -27, 14, 15, 17, 20, 25, 43, 47, 53, 56, 74, 74, 80, 81, 97, 112, 132, 146, 147, 160, 187, 187, 208], "ζ = 1/2*": [-26, 15, 18, 23, 30, 36, 41, 47, 52, 58, 58, 69, 74, 80, 82, 98, 114, 131, 145, 148, 161, 190, 191, 207], "ζ = 3/4*": [-25, 6, 11, 33, 40, 48, 50, 53, 54, 57, 62, 64, 75, 79, 79, 98, 116, 132, 146, 147, 162, 193, 194, 206], "ζ = 1": [-24, -11, -11, 37, 37, 50, 56, 56, 58, 58, 59, 64, 77, 77, 79, 99, 116, 132, 146, 146, 162, 195, 195, 206]}, "(ζ, ζ, 0)": {"ζ = 0": [-39, -29, 0, 0, 0, 17, 17, 41, 41, 54, 54, 77, 78, 78, 80, 97, 111, 132, 146, 146, 159, 185, 185, 208], "ζ = 1/8*": [-35, -27, 9, 10, 17, 18, 19, 40, 46, 54, 55, 74, 77, 77, 82, 97, 111, 132, 146, 147, 159, 185, 187, 208], "ζ = 1/4*": [-26, -18, 17, 17, 21, 24, 35, 39, 52, 57, 58, 71, 74, 77, 86, 97, 112, 132, 146, 147, 160, 185, 191, 208], "ζ = 3/8*": [-25, 17, 21, 22, 26, 34, 41, 45, 53, 60, 65, 68, 69, 79, 89, 97, 111, 132, 146, 148, 160, 185, 195, 208], "ζ = 1/2": [-25, 16, 23, 24, 29, 37, 47, 48, 55, 61, 64, 68, 68, 80, 90, 97, 110, 132, 146, 149, 161, 185, 196, 208]}, "(0, 0, ζ)": {"ζ = 0": [-39, -29, 0, 0, 0, 17, 17, 41, 41, 54, 54, 77, 78, 78, 80, 97, 111, 132, 146, 146, 159, 185, 185, 208], "ζ = 1/4*": [-20, -2, -2, 20, 27, 27, 39, 43, 43, 54, 54, 75, 75, 76, 76, 81, 119, 128, 147, 147, 170, 186, 186, 205], "ζ = 1/2*": [-8, -8, 34, 34, 35, 50, 51, 51, 54, 54, 61, 67, 72, 72, 76, 76, 119, 129, 148, 148, 180, 189, 189, 199], "ζ = 3/4*": [-12, -12, 17, 36, 36, 51, 54, 54, 57, 57, 62, 62, 75, 76, 76, 91, 117, 131, 147, 147, 170, 193, 193, 204], "ζ = 1": [-24, -11, -11, 37, 37, 50, 56, 56, 58, 58, 59, 64, 77, 77, 79, 99, 116, 132, 146, 146, 162, 195, 195, 206]}}, "density_of_states": {"bin_width_cm-1": 20, "percent_of_modes": [6, 14, 20, 17, 7, 3, 5, 8, 4, 9, 3], "percent_imaginary": 2.6}, "mean_frequency_cm-1": null, "zero_point_energy_meV_per_atom": null, "vibrational_entropy_J_per_K_mol_atoms": null, "isochoric_heat_capacity_J_per_K_mol_atoms": null}, "ground_state": {"method": "r²SCAN+rVV10", "program": "our DFT code", "energy_above_hull_meV_per_atom": 76, "magnetic_order": "none"}, "notes_on_the_results": {"notes": ["The imaginary modes weren't calculated again with more k-points, although too few can make one where the bands are steep.", "There are imaginary modes at 3 of the 4 wavevectors that were calculated. The lowest calculated mode is 39i cm⁻¹ at Γ. It has 55% of its kinetic energy on Te and 45% on In. In moves furthest. So the crystal, as calculated, would distort at 0 K, unless zero-point motion prevents it. Heat can make such a structure stable, which harmonic phonons can't show.", "The sums over the modes don't count as values, since they need every mode to be real. With every imaginary mode, which is 2.6% of all, taken as a real one of the same size, the sums over the zone give a mean frequency of 88 cm⁻¹, a zero-point energy of 16.3 meV per atom, and at 298 K an entropy of 53.2 and a heat capacity of 24.4 J/(K·mol of atoms). The lowest gap in the spectrum runs from 99 to 110 cm⁻¹.", "It's calculated as a metal, without LO–TO splitting, so if the real crystal has a gap, the top of each band of modes may be too low.", "The remaining notes are on the crystal's structure and ground state.", "The ground state's bands, in r²SCAN+rVV10, touch or overlap only slightly, and that functional can close a real gap."]}, "run_times": {"this_property": ["Our DFT code, r²SCAN+rVV10 single point (8 atoms, 360 k-points): 28 s on 4 vCPUs (AMD EPYC).", "Our DFT code, r²SCAN+rVV10 single point, 35 runs: from 17 s (8 atoms, 360 k-points) to 62 s (16 atoms, 180 k-points) on 16 vCPUs, summing to 25 min.", "phonopy, phonon spectrum and thermal properties from given force constants (8 atoms): 2 s on 4 vCPUs (AMD EPYC).", "phonopy, phonon density of states from given force constants (8 atoms): 2 s on 4 vCPUs (AMD EPYC).", "phonopy, phonon dispersion from given force constants (8 atoms): 3 s on 4 vCPUs (AMD EPYC).", "Together these used 6.7 vCPU-hours."]}}